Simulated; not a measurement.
{"subject": "Diffusion of one Zr adatom on bare β-Mo₂N(001)", "series": ["Adatoms on bare β-Mo₂N(001), in which the adatom changes", "Zr adatoms on bare faces of compounds and semiconductors, in which the substrate changes"], "substrate": "The cell has Mo₆₄N₃₂ and one adatom, in 12.01 × 12.01 Å at 90°, and is 21.9 Å high. The slab was cut from the bulk crystal, with 4 atomic layers. The lowest 2 are held at the bulk's places. The best arrangements from annealing with the learned potential PET-MAD-S were at most 0.01 eV lower in DFT. Its lattice constants are r²SCAN+rVV10's. In r²SCAN+rVV10 this slab is slightly lower with weak magnetic moments, which may be an artefact of the functional. The clean slab was relaxed in each semilocal method, also from one random shake, which found nothing lower by over 0.02 eV.", "method": {"rev-vdW-DF2": "Plane-wave PAW in the DFT code, with a cutoff of 510 eV (the middle of a smooth one), 3 × 3 k-points centred on Γ, Gaussian smearing of 0.15 eV extrapolated to zero, and a dipole correction. Sites and saddles were run without spin, unless a test of each found a lower magnetic state. Each site and saddle is converged to 0.03 eV/Å on DFT's own forces, and each saddle's DFT curvature along its path is negative or nearly zero, unless a doubt says otherwise. Forces had an SCF tolerance of 1e-6 eV an atom, which is looser than the default. Each energy had the default, and the program's search for lower electronic states. In a magnetic slab that search keeps the order of the slab's moments.", "r²SCAN+rVV10": "Converged in the same way in the same cell, with a cutoff of 510 eV. Its points began at rev-vdW-DF2's, and it had no search of its own for other sites or paths.", "RPBE": "Converged in the same way in the same cell, with a cutoff of 510 eV. Its points began at rev-vdW-DF2's, and it had no search of its own for other sites or paths.", "search": "The learned potential PET-MAD-S v1.6.0 and then PET-OMAD-S v1.0.0, corrected to this case's 20 rev-vdW-DF2 points, proposed the structures. From 9 unlike places it found 2 sites and traced 1 path between sites. Exchange with the surface's atoms isn't covered. Every energy here is DFT's, but which sites a saddle joins, and the stability of each point in other directions, rest on that corrected potential.", "left_out": "The energies have no zero-point or thermal part, and no spin–orbit coupling. The cell is neutral, and the surface has no defects but those named."}, "known_errors": ["Against 87 measured barriers on flat faces, mostly of metals, r²SCAN+rVV10's median error is 26% (0.08 eV), more often too high than too low, which misses our mark of 20%. Between cases that share an adatom or a substrate and differ by over 0.1 eV, it has the right order in 169 of 186 pairs, with a mean error of 47% of the mean difference. The measurements have errors too, and those of different laboratories sometimes differ severalfold. Only 9 of them aren't on metals (Ge(001), Si(001), TiO2(110), graphene), and there the median error is 31% (0.09 eV), or 26% in PBEsol.", "Against 26 measured adsorption energies of metal atoms, nearly all on metals, r²SCAN+rVV10's median error is 26% (0.53 eV; always guessing the measured median gives 15%), and it binds too strongly in 21. That misses our mark of 10%.", "A harder search from other starts, begun on another potential, was made for 19 random cases of this sort (4 slower ones, on the less symmetric faces above all, had not ended, and may do worse). It changed 1 of 18 barriers by over 0.03 eV (+0.12 eV), and 3 more had a value in only one of the searches. Rearranged structures are only met by chance, and it met one over 0.1 eV below the usual search's lowest in 4 of those cases. In one its lowest site was 0.1 eV (3%) lower.", "Thicker or wider slabs of this sort weren't tried with an adatom."], "meanings": "An adsorption energy is from the clean slab and the free atom, and is negative where the atom binds. A barrier for hopping is the highest saddle on the lowest route that was found from the adatom's lowest site to a copy of it, less that site's energy. A structure counts as rearranged, and not as a site, if an atom of the slab has left its place, or if the adatom lies over 2 Å below where it would touch the slab from above (by covalent radii).", "doubts": ["Some of these results are doubtful; see the notes after them."], "energies_eV": {"barrier for hopping, in the easiest direction": {"rev-vdW-DF2": 0.637, "r²SCAN+rVV10": 0.786, "RPBE": 0.646}, "adsorption energy": {"rev-vdW-DF2": -5.796, "r²SCAN+rVV10": -5.444, "RPBE": -4.856}}, "agreement_between_methods": ["The barrier for hopping spans 0.149 eV among these 3 methods, or 22% of their mean size.", "The adsorption energy spans 0.940 eV among these 3 methods, or 18% of their mean size.", "They agree on the sign of each energy that more than one of them gives."], "rates_per_second": {"about": "At 25, 100, 250 and 400 °C, for crossing one copy of that saddle from the site that its barrier counts from, by transition-state theory with no tunnelling or recrossing. Every method takes rev-vdW-DF2's prefactors, which treat the adatom alone, on a held slab, as a quantum harmonic oscillator. The prefactors haven't been checked against measurements, and an error of 0.1 eV in a barrier changes a rate 49-fold at 25 °C and 5.6-fold at 400 °C.", "hopping, in the easiest direction": {"prefactor": "1.7e12, 1.7e12, 1.7e12, 1.7e12 (from vibrations of 1.7, 2.5 and 7.4 THz at the site, and 3.5 and 5.6 THz across the saddle)", "rev-vdW-DF2": "2.9e1, 4.2e3, 1.2e6, 2.9e7", "r²SCAN+rVV10": "8.8e-2, 4.1e1, 4.5e4, 2.2e6", "RPBE": "2.1e1, 3.2e3, 1.0e6, 2.4e7", "fastest_over_slowest": "3.3e2, 1.0e2, 27, 13"}}, "routes_in_rev-vdW-DF2": {"barrier for hopping, in the easiest direction": "Routes of this height span the whole plane. On the corrected potential one of them has 2 moves, of 3.0 and 3.0 Å, and advances by (3.0, 3.0) Å."}, "sites_and_saddles_in_rev-vdW-DF2": {"lowest site": {"nearest_neighbours_A": "1 N at 2.03, 2 Mo at 2.89, 1 Mo at 2.93, 1 Mo at 2.94", "height_over_the_clean_slab's_outermost_atom_A": 1.65, "most_displaced_atom_of_the_slab": "N, by 0.38 Å", "adatom's_Bader_charge_e": 0.84, "adatom's_Hirshfeld_moment_muB": 0.0, "change_in_the_work_function_eV": -0.47, "atoms_around_the_adatom_A": "Zr 0.00 0.00 0.00; N 0.00 0.00 -2.03; Mo 1.50 -1.50 -1.97; Mo -1.50 1.50 -1.97; Mo 1.58 1.59 -1.89; Mo -1.59 -1.59 -1.89; Mo 0.00 0.00 -4.03"}, "saddle of the hop": {"energy_over_the_lowest_site_eV": 0.637, "nearest_neighbours_A": "1 Mo at 2.47, 1 N at 2.50, 1 Mo at 2.62", "height_over_the_clean_slab's_outermost_atom_A": 1.62, "most_displaced_atom_of_the_slab": "N, by 0.13 Å", "adatom's_Bader_charge_e": 0.78, "adatom's_Hirshfeld_moment_muB": 0.0, "change_in_the_work_function_eV": -0.37, "adatom's_rough_share_of_the_motion_along_the_path": 0.95, "atoms_around_the_adatom_A": "Zr 0.00 0.00 0.00; Mo -0.39 -1.38 -2.02; N -1.91 0.18 -1.60; Mo -0.35 1.78 -1.88; Mo 2.54 -1.26 -1.88; N 1.14 -2.91 -1.72; Mo 2.55 1.63 -1.94; N 1.13 3.25 -1.65; Mo 1.14 0.24 -3.71; Mo -3.42 -1.37 -1.89"}, "other site 1": {"energy_over_the_lowest_site_eV": 0.144, "nearest_neighbours_A": "2 Mo at 2.70, 2 Mo at 2.72", "height_over_the_clean_slab's_outermost_atom_A": 1.4, "most_displaced_atom_of_the_slab": "N, by 0.09 Å", "adatom's_Bader_charge_e": 0.7, "adatom's_Hirshfeld_moment_muB": 0.0, "change_in_the_work_function_eV": -0.3, "atoms_around_the_adatom_A": "Zr 0.00 0.00 0.00; Mo -1.51 1.51 -1.65; Mo 1.51 -1.51 -1.65; Mo -1.50 -1.50 -1.71; Mo 1.50 1.50 -1.71; N -0.01 3.08 -1.44; N 3.08 -0.01 -1.44; N 0.01 -3.08 -1.44; N -3.08 0.01 -1.44; Mo 0.00 0.00 -3.43"}}, "clean_surface": {"work_function_eV": {"rev-vdW-DF2": 4.14, "r²SCAN+rVV10": 3.77, "RPBE": 3.64}, "top_layer's_d_band_centre_from_the_Fermi_level_eV": {"rev-vdW-DF2": {"Mo": -0.27}}, "largest_Hirshfeld_moment_of_an_atom_muB": {"rev-vdW-DF2": 0.0, "r²SCAN+rVV10": 0.51, "RPBE": 0.0}}, "free_atom": {"moment_muB": {"rev-vdW-DF2": 2.0, "r²SCAN+rVV10": 4.0, "RPBE": 2.0}, "note": "Each is that method's lowest state, while the real atom has 2 unpaired electrons (by ASE's table)."}, "notes_on_the_results": {"doubts": ["The clean slab is magnetic in r²SCAN+rVV10 (up to 0.51 μB on an atom), but not in rev-vdW-DF2 and RPBE. That magnetism may be an error of the functional, which its values then carry."]}, "run_times": ["r²SCAN+rVV10 relaxation of a clean slab (96 atoms): 3,805 s on 16 vCPUs (AMD EPYC).", "rev-vdW-DF2 relaxation of a clean slab, 2 runs (96 atoms): 217 to 707 s each on 16 vCPUs (AMD EPYC).", "search for sites and paths on the learned potential PET-MAD-S v1.6.0 (97 atoms): 303 s on 8 vCPUs (Intel Xeon).", "rev-vdW-DF2 single points that steer the search in the DFT code, 5 runs (97 atoms): 86 to 1,028 s each on 16 vCPUs (AMD EPYC, Intel Xeon).", "search for sites and paths on the learned potential PET-OMAD-S v1.0.0, corrected to the DFT points so far, 3 runs (97 atoms): 63 to 218 s each on 8 vCPUs (AMD EPYC, Intel Xeon).", "rev-vdW-DF2 points that settle a minimum, and its search for lower states, in the DFT code, 2 runs (97 atoms): 674 to 1,470 s each on 16 vCPUs (Intel Xeon).", "rev-vdW-DF2 points that settle a saddle, and its search for lower states, in the DFT code (97 atoms): 872 s on 16 vCPUs (AMD EPYC).", "rev-vdW-DF2 single point of a clean slab, with the search for lower states, in the DFT code (96 atoms): 525 s on 16 vCPUs (AMD EPYC).", "rev-vdW-DF2 states of a free atom in the DFT code (1 atoms): 83 s on 8 vCPUs (AMD EPYC).", "rev-vdW-DF2 single points for the adatom's vibrations in the DFT code, 2 runs (97 atoms): 558 to 607 s each on 16 vCPUs (AMD EPYC 9755, Intel Xeon).", "r²SCAN+rVV10 single point of a clean slab, with the search for lower states, in the DFT code (96 atoms): 1,159 s on 16 vCPUs (AMD EPYC).", "r²SCAN+rVV10 states of a free atom in the DFT code (1 atoms): 112 s on 8 vCPUs (AMD EPYC).", "r²SCAN+rVV10 points that settle a minimum, and its search for lower states, in the DFT code, 2 runs (97 atoms): 766 to 5,205 s each on 32 vCPUs (AMD EPYC, Intel Xeon).", "r²SCAN+rVV10 points that settle a saddle, and its search for lower states, in the DFT code (97 atoms): 1,685 s on 32 vCPUs (AMD EPYC).", "RPBE relaxation of a clean slab, 2 runs (96 atoms): 234 to 774 s each on 16 vCPUs (AMD EPYC).", "RPBE single point of a clean slab, with the search for lower states, in the DFT code (96 atoms): 645 s on 16 vCPUs (AMD EPYC).", "RPBE states of a free atom in the DFT code (1 atoms): 33 s on 8 vCPUs (AMD EPYC).", "RPBE points that settle a minimum, and its search for lower states, in the DFT code, 2 runs (97 atoms): 737 to 1,167 s each on 16 vCPUs (Intel Xeon).", "RPBE points that settle a saddle, and its search for lower states, in the DFT code (97 atoms): 2,078 s on 16 vCPUs (Intel Xeon)."]}